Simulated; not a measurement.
{"formula": "NbOF3", "space_group": "Aem2", "property": "spin–orbit splittings at the band edges", "method": {"name": "r²SCAN with spin–orbit coupling", "program": "dft", "known_error": "In our tests on 11 semiconductors with no atom heavier than tellurium, r²SCAN's split-off energies were typically 5% under the measured ones (in Carrier and Wei, arXiv:cond-mat/0403409), while its gaps are usually too narrow, and its spin splittings have had only one test against measurement (Sakano et al., arXiv:1205.3005)."}, "notes": ["The bands, and so the gap, were made self-consistent with spin–orbit coupling, with no atom moved.", "Coordinates of k are in the reciprocal axes of the conventional cell.", "The remaining notes are on the crystal's structure and ground state.", "In a wide-gap oxide of Ti, V, Nb, Ta, Mo or W, the gap in r²SCAN+rVV10 is typically 0 to 15% below the measured edge of absorption, by our tests."], "values": {"r²SCAN_gap_without_the_coupling_eV": 3.37, "r²SCAN_gap_with_the_coupling_eV": 3.37, "valence_top_at": "zone-boundary point k = (0, 1, 0)", "conduction_bottom_at": "Γ", "valence_spin_splitting_meV": 0, "valence_spin_splitting_coefficient_α_eV_Å": "under 0.05", "conduction_spin_splitting_meV": 0, "conduction_spin_splitting_coefficient_α_eV_Å": 0.11}, "structure": {"cell": {"a": 5.626, "b": 8.094, "c": 5.595}, "sites": [["Nb", "4c", 0.224, 0.25, 0], ["O", "4c", 0.001, 0.25, 0.2351], ["F", "4c", 0.497, 0.25, 0.7219], ["F", "8d", 0.264, 0.0215, 0.965]], "relaxed_in": "r²SCAN+rVV10", "starting_structure": "a calculated one from the Alexandria database"}, "ground_state": {"method": "r²SCAN+rVV10", "program": "dft", "energy_above_hull_meV_per_atom": 9, "magnetic_order": "none"}, "notes_on_the_results": {"notes": ["Without the coupling, neither edge is a threefold level that lies clear of the other bands, so no split-off energy is given.", "Spins at the valence edge: the band's two branches lie within 1 meV of each other. Near the zone-boundary point k = (0, 1, 0) they have no splitting that is linear in k, or one with a coefficient under 0.05 eV Å. The fit gives about 0.014, which is too small to be resolved here.", "Spins at the conduction edge: the band's two branches lie within 1 meV of each other. Near Γ they part by 2αk, with a linear coefficient α of 0.11 eV Å along [1 0 0] and next to nothing across it. The spins keep mostly to one axis, along [0 1 0]. Their component along it makes up 100% of their squared length, with each direction of k weighted by its splitting squared. Rashba's pattern makes up 53% of the spins' squared length, with the same weights.", "The remaining notes are on the crystal's structure and ground state.", "The crystal lies 9 meV per atom above another structure of this formula, one from our own calculations in space group Cmcm."]}, "run_times": {"this_property": ["r²SCAN single point, 2 runs (10 atoms): 6 s (72 k-points) and 11 s (300 k-points) on 4 vCPUs (AMD EPYC).", "r²SCAN single point with band energies, 2 runs (10 atoms, 72 k-points): 7 s (bands at 8 k-points) and 13 s (bands at 95 k-points) on 4 vCPUs (AMD EPYC).", "r²SCAN+SOC single point with band energies (10 atoms, 72 k-points, with a search for the band edges over many further k-points): 15 s on 16 vCPUs (AMD EPYC).", "Together these used 6.5 vCPU-minutes."]}}